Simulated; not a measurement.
{"formula": "Hf2NbCu", "space_group": "P4/mmm", "property": "electric field gradients and quadrupole couplings", "method": {"name": "r²SCAN", "program": "dft", "known_error": "In our tests on 74 crystals, 83 quadrupole couplings of various elements lay typically 10% from the measured ones, and within 25% four times in five, though small ones can be far off."}, "notes": ["The gradients are for atoms at rest. Vzz is the tensor's principal value of largest size. A coupling is the size of eQVzz/h, for the isotope's tabulated quadrupole moment Q (Stone, IAEA, INDC(NDS)-0833, 2021).", "Spin–orbit coupling is left out, which can move the gradients at and beside Hf. In our tests it moved some heavy elements' by next to nothing, and Bi's in Bi₂Se₃ by over half."], "caution": "Some of these results are doubtful; see the notes after them.", "structure": {"cell": {"a": 3.327, "c": 6.627}, "sites": [["Hf", "2g", 0, 0, 0.2575], ["Nb", "1c", 0.5, 0.5, 0], ["Cu", "1d", 0.5, 0.5, 0.5]], "relaxed_in": "r²SCAN", "starting_structure": "a calculated one from the Alexandria database"}, "values": {"sites": {"Hf": {"Vzz_1e21_V_per_m2": 11.4, "asymmetry": 0.0, "isotope": "177Hf", "quadrupole_coupling_size_MHz": 926, "highest_NQR_line_MHz": 199}, "Nb": {"Vzz_1e21_V_per_m2": 8.27, "asymmetry": 0.0, "isotope": "93Nb", "quadrupole_coupling_size_MHz": 64.0, "highest_NQR_line_MHz": 10.7}, "Cu": {"Vzz_1e21_V_per_m2": -2.94, "asymmetry": 0.0, "Vzz_axis": "along c", "isotope": "63Cu", "quadrupole_coupling_size_MHz": 15.6, "highest_NQR_line_MHz": 7.81}}}, "ground_state": {"method": "r²SCAN", "program": "dft", "energy_above_hull_meV_per_atom": 107, "magnetic_order": "none"}, "notes_on_the_results": {"notes": ["By Löwdin's projections, Cu's d orbitals hold 9.64 electrons, and dxy + dx²−y² − (dxz + dyz)/2 − dz² is +0.01, with z along the axis of Vzz. These counts move charge from anions to cations, so they compare only between sites with like neighbours, and to about 0.03 electron. A positive imbalance makes Vzz more positive, but uneven p orbitals, which aren't counted, often outweigh it.", "At Hf and Nb, a coarser mesh of k-points may change the gradient by up to a quarter, or by 0.04 × 10²¹ V/m² where it is small."]}, "run_times": {"this_property": ["r²SCAN single point with electric field gradients (4 atoms, 13,750 k-points): 26 s on 16 vCPUs (AMD EPYC).", "r²SCAN single point with electric field gradients (4 atoms, 5,408 k-points): 38 s on 4 vCPUs (AMD EPYC).", "r²SCAN single point (4 atoms, 2,744 k-points): 27 s on 4 vCPUs (AMD EPYC).", "Together these used 11 vCPU-minutes."]}}